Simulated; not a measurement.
{"formula": "Rb2UO2Se2", "space_group": "C2/m", "property": "band gap", "method": {"name": "HSE06, without phonons or spin–orbit coupling, but for the values that name the coupling", "program": "dft", "known_error": "In our three tests on gaps that end in an empty f level, HSE06 without spin–orbit coupling lay 0 to 1.1 eV above the measured optical gap."}, "notes": ["The change that spin–orbit coupling makes to the gap is from HSE06 made self-consistent with it.", "Coordinates of k are in the reciprocal axes of the conventional cell."], "structure": {"cell": {"a": 13.059, "b": 4.236, "c": 7.732, "beta": 120.48}, "sites": [["Rb", "4i", 0.1804, 0, 0.7055], ["U", "2a", 0, 0, 0], ["O", "4i", 0.1557, 0, 0.0688], ["Se", "4i", 0.4559, 0, 0.724]], "relaxed_in": "r²SCAN+rVV10", "starting_structure": "a guess, made by putting other elements into another crystal's structure, and relaxing or resizing it with learned potentials"}, "values": {"band_gap_eV": 2.29, "gap_type": "indirect", "valence_top_at": "zone-boundary point k = (0, 0, 0.5)", "conduction_bottom_at": "zone-boundary point k = (0.5, 0.5, −0.5)", "least_direct_gap_eV": 2.36, "least_direct_gap_at": "zone-boundary point k = (0.5, 0.5, 0)", "band_gap_with_spin_orbit_eV": 1.97, "least_direct_gap_with_spin_orbit_eV": 2.01}, "ground_state": {"method": "r²SCAN+rVV10", "program": "dft", "energy_above_hull_meV_per_atom": 0, "band_gap_eV": 1.41, "band_gap_with_spin_orbit_eV": 1.1, "magnetic_order": "none"}, "run_times": {"this_property": ["HSE06 single point with band energies, 2 runs (7 atoms): 32 s (30 k-points, bands at 2 k-points) and 1.8 min (108 k-points, bands at 5 k-points) on 16 vCPUs (AMD EPYC).", "HSE06+SOC single point with band energies (7 atoms, 30 k-points, bands at 2 k-points): 2.9 min on 16 vCPUs (AMD EPYC).", "Together these used 83 vCPU-minutes."]}}